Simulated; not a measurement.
{"formula": "C6H2O2F4", "space_group": "P2_1/c", "property": "electric field gradients and quadrupole couplings", "method": {"name": "r²SCAN+rVV10", "program": "dft", "known_error": "In our tests on 74 crystals, 83 quadrupole couplings of various elements lay typically 10% from the measured ones, and within 25% four times in five, though small ones can be far off."}, "notes": ["The gradients are for atoms at rest. Vzz is the tensor's principal value of largest size. A coupling is the size of eQVzz/h, for the isotope's tabulated quadrupole moment Q (Stone, IAEA, INDC(NDS)-0833, 2021). A site's number counts its element's sites in the structure's order.", "Our tests had no ²H. Where water or a CH₃, NH₃ or NH₄ group turns, a measured coupling is an average, and can be far smaller.", "The remaining notes are on the crystal's structure and ground state.", "In a crystal of molecules, the gap in r²SCAN+rVV10 was typically 35 to 45% narrower than by G₀W₀ in our tests."], "caution": "Some of these results are doubtful; see the notes after them.", "structure": {"cell": {"a": 6.48, "b": 4.697, "c": 9.803, "beta": 108.09}, "sites": [["C", "4e", 0.0655, 0.1992, 0.1062], ["C", "4e", 0.1479, 0.695, 0.4814], ["C", "4e", 0.2182, 0.005, 0.0904], ["H", "4e", 0.4658, 0.1795, 0.2306], ["O", "4e", 0.4269, 0, 0.1768], ["F", "4e", 0.1275, 0.1076, 0.7117], ["F", "4e", 0.2887, 0.6141, 0.9607]], "relaxed_in": "r²SCAN+rVV10", "starting_structure": "a measured one from the Crystallography Open Database"}, "values": {"sites": {"C1": {"Vzz_1e21_V_per_m2": 4.58, "asymmetry": 0.27}, "C2": {"Vzz_1e21_V_per_m2": 4.47, "asymmetry": 0.31}, "C3": {"Vzz_1e21_V_per_m2": 2.5, "asymmetry": 0.76}, "H": {"Vzz_1e21_V_per_m2": 3.23, "asymmetry": 0.18, "isotope": "2H", "quadrupole_coupling_size_MHz": 0.223, "highest_NQR_line_MHz": 0.178}, "O": {"Vzz_1e21_V_per_m2": 15.8, "asymmetry": 0.89, "Vzz_axis": "at 47° to the line to its nearest atom, an H", "isotope": "17O", "quadrupole_coupling_size_MHz": 9.78, "highest_NQR_line_MHz": 2.63}, "F1": {"Vzz_1e21_V_per_m2": 28.5, "asymmetry": 0.1}, "F2": {"Vzz_1e21_V_per_m2": 28.8, "asymmetry": 0.12}}}, "ground_state": {"method": "r²SCAN+rVV10", "program": "dft", "energy_above_hull_meV_per_atom": 317, "magnetic_order": "none"}, "notes_on_the_results": {"notes": ["By Löwdin's projections, O's p orbital along the axis of Vzz holds 1.33 electrons, and the two across it 1.76 each on average. These counts move charge from anions to cations, so they compare only between sites with like neighbours, and to about 0.03 electron. In our tests such counts followed large changes of a gradient, but not always those of about 10%.", "Where the asymmetry is near 1, Vzz's sign and axis say little.", "The remaining notes are on the crystal's structure and ground state.", "Its volume ends 8% smaller than in the measured structure from which it began. The calculation leaves out thermal and zero-point expansion."]}, "run_times": {"this_property": ["r²SCAN+rVV10 single point with electric field gradients (28 atoms, 140 k-points): 9 s on 16 vCPUs (AMD EPYC).", "r²SCAN+rVV10 single point (28 atoms, 140 k-points): 18 s on 16 vCPUs (AMD EPYC).", "Together these used 7.2 vCPU-minutes."]}}